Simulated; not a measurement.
{"formula": "Na2Cu2Zr3S8", "space_group": "C2/m", "property": "relaxed structure and formation energy", "method": {"name": "r²SCAN", "program": "dft", "known_error": "On compounds other than oxides and halides in our tests, it missed measured formation enthalpies by 0.06 eV per atom and volumes by 1.6% on average. Its competing phases and elements may have used any of our builds. Put on one zero, their energies agreed within 0.13 meV per atom in nine of ten, but about one magnetic run in fifty ended in another state."}, "notes": ["A learned potential took the relaxation's first steps, and DFT finished it. No distortion of lower symmetry was looked for, except any that an order of spins or orbitals brings, so the crystal may be unstable against one.", "The hull is built from a list of measured and predicted phases of these elements, in the same method. Most of those were relaxed by a learned potential and then loosely by DFT, which in a few left the potential's cell as it was.", "In our tests the cohesive energies of 22 transition metals missed by 0.4 eV per atom on average, and a compound carries its elements' errors in proportion.", "A label such as Zr1 counts that element's sites, in the structure's order.", "The formation energy is relative to bcc Na, fcc Cu, ω-Zr (lower in r²SCAN than its usual form) and orthorhombic S₈.", "Our list of phases has no other structure of this formula, so none was compared.", "r²SCAN puts Cu's and Ag's filled d levels too high, so such a compound's gap is typically 0.6 to 1.1 eV too narrow, and can close."], "values": {"formation_energy_eV_per_atom": -1.497, "energy_above_hull_meV_per_atom": 0, "cohesive_energy_eV_per_atom": 4.87, "band_gap_eV": 0.97, "gap_is_direct": false, "least_direct_gap_eV": 1.02, "density_g_per_cm3": 3.78, "volume_Å3_per_atom": 20.58, "magnetic_order": "none", "dimensions_of_bonding": 3, "is_polar": false, "nearest_neighbours_Å": {"Cu–S": 2.27, "Zr–S": 2.56, "Na–S": 2.95}, "neighbours": {"Na": "7 S at 2.95 to 3.07 Å", "Cu": "4 S (2 at 2.27 and 2 at 2.33 Å) and 4 Zr (2 at 3.02 and 2 at 3.10 Å) [CuS₄ tetrahedron, angles 105 to 111°]", "Zr1": "6 S (4 at 2.58 and 2 at 2.64 Å) and 4 Cu at 3.10 Å [ZrS₆ octahedron]", "Zr2": "6 S at 2.56 to 2.62 Å and 2 Cu at 3.02 Å [ZrS₆ octahedron, angles 86 to 95°]", "S1": "2 Cu at 2.33 Å (105° apart), 2 Zr at 2.62 and 2.64 Å and 2 Na at 2.95 Å", "S2": "3 Zr (1 at 2.57 and 2 at 2.59 Å) and 1 Na at 3.04 Å", "S3 and S4": "1 Cu at 2.27 Å, 2 Zr at 2.56 to 2.58 Å and 2 Na at 3.03 to 3.07 Å"}, "shortest_distances_of_other_pairs_Å": {"Na–Cu": 3.43, "Na–Na": 3.7, "Cu–Cu": 3.7, "Zr–Zr": 3.7}, "lowest_mixture_of_other_formulas": [{"formula": "NaCuZrS3", "space_group": "Cmcm", "share_of_atoms": 0.8, "formation_energy_eV_per_atom": -1.412, "structure_is_from": "the Materials Project"}, {"formula": "ZrS2", "space_group": "P-3m1", "share_of_atoms": 0.2, "formation_energy_eV_per_atom": -1.793, "structure_is_from": "the Materials Project"}], "energy_above_that_mixture_meV_per_atom": -9}, "structure": {"cell": {"a": 13.139, "b": 3.698, "c": 13.569, "beta": 110.53}, "sites": [["Na", "4i", 0.1603, 0, 0.789], ["Cu", "4i", 0.4464, 0, 0.8046], ["Zr", "2a", 0, 0, 0], ["Zr", "4i", 0.1584, 0, 0.3795], ["S", "4i", 0.1573, 0, 0.1863], ["S", "4i", 0.1942, 0, 0.5786], ["S", "4i", 0.3951, 0, 0.0564], ["S", "4i", 0.4841, 0, 0.6533]], "relaxed_in": "r²SCAN", "before_relaxation": {"source": "a guess, made by putting other elements into another crystal's structure, and relaxing or resizing it with learned potentials", "space_group": "C2/m", "cell": {"a": 13.106, "b": 3.704, "c": 13.668, "beta": 111.31}, "sites": [["Na", "4i", 0.1611, 0, 0.7936], ["Cu", "4i", 0.445, 0, 0.8058], ["Zr", "2a", 0, 0, 0], ["Zr", "4i", 0.1587, 0, 0.3796], ["S", "4i", 0.159, 0, 0.1874], ["S", "4i", 0.1927, 0, 0.5767], ["S", "4i", 0.394, 0, 0.0542], ["S", "4i", 0.4849, 0, 0.6567]]}}, "notes_on_the_results": {"notes": ["Through its 7 S, Na shares faces with 2 Na, edges with 3 Cu and 4 Zr, and corners with 2 Cu and 7 Zr. Through its 4 S, Cu shares edges with 3 Na and 4 Zr, and corners with 2 Na and 2 Cu (Cu–S–Cu 105°). Through its 6 S, Zr1 shares edges with 2 Na, 4 Cu and 2 Zr, and corners with 8 Na and 2 Zr (Zr–S–Zr 133°). Through its 6 S, Zr2 shares edges with 3 Na, 2 Cu and 4 Zr, and corners with 3 Na and 1 Zr (Zr–S–Zr 133°).", "The relaxed crystal is itself among the listed phases, one built by analogy with a form of Tl₂Cu₂Zr₃S₈.", "No moments survive from a start with parallel spins.", "The band gap is indirect, from Γ to the zone-boundary point k = (0, 0, 0.5). At their nearest, the two edges' k-points lie 0.25 Å⁻¹ apart. The least direct gap lies at Γ. Here k is in the reciprocal axes of the conventional cell."]}, "run_times": {"relaxation_and_ground_state": ["The learned potential PET-MAD, first guess at the structure, which DFT may not use (15 atoms): 16 s on 4 vCPUs (Intel Xeon).", "r²SCAN single point (15 atoms, 36 k-points, spin-polarised): 21 s on 4 vCPUs (Intel Xeon).", "r²SCAN single point, 2 runs (15 atoms): 7 s (192 k-points) and 8 s (144 k-points) on 16 vCPUs (AMD EPYC).", "r²SCAN relaxation (15 atoms, 80 k-points, 5 steps): 10 s on 16 vCPUs (AMD EPYC).", "r²SCAN single point with band energies, 2 runs (15 atoms, 80 k-points): 8 s (bands at 33 k-points) and 10 s (bands at 114 k-points) on 16 vCPUs (AMD EPYC).", "r²SCAN single point with band energies (15 atoms, 80 k-points, bands at 10 k-points): 18 s on 4 vCPUs (AMD EPYC).", "Together these used 15 vCPU-minutes."]}}